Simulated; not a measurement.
{"formula": "Ge2TeSe", "space_group": "Pm", "property": "a calculation that gave no result", "of": {"calculation": "a core-hole calculation", "settings": {"element": "Se", "functional": "hse06"}}, "method": {"name": "a core-hole calculation in HSE06, for the crystal as relaxed in r²SCAN+rVV10", "program": "dft"}, "caution": "The crystal's structure or ground state is in some doubt; see the notes after the results.", "structure": {"cell": {"a": 4.276, "b": 4.045, "c": 5.91, "beta": 94.32}, "sites": [["Ge", "1a", 0, 0, 0], ["Ge", "1b", 0.4645, 0.5, 0.4688], ["Te", "1a", 0.9223, 0, 0.5162], ["Se", "1b", 0.3965, 0.5, 0.03]], "relaxed_in": "r²SCAN+rVV10", "starting_structure": "an ordered model of a disordered alloy, made by putting other elements into a structure from the Materials Project or the Crystallography Open Database and relaxing it with the learned potential PET-OMat"}, "ground_state": {"method": "r²SCAN+rVV10", "program": "dft", "energy_above_hull_meV_per_atom": 58, "magnetic_order": "none"}, "notes_on_the_results": {"notes": ["The DFT code gave no binding energy for this hole.", "The remaining notes are on the crystal's structure and ground state.", "The ground state's bands, in r²SCAN+rVV10, touch or overlap only slightly, and that functional can close a real gap."]}, "run_times": {"this_calculation": ["HSE06 single point (4 atoms, 216 k-points): 26 s on 16 vCPUs (AMD EPYC).", "HSE06 ΔSCF core-level binding energy from a ground state and a spin-polarised core-hole run (32 atoms, 3×3×3 k-mesh): 35 min on 32 vCPUs (Intel Xeon).", "Together these used 19 vCPU-hours."]}}